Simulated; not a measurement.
{"formula": "CsBiF6", "space_group": "R-3", "property": "point defect", "of": {"defect": "W on Bi's site"}, "method": {"name": "r²SCAN supercell at one k-point, searched from several starting structures in PBEsol, corrected for its size, and set against HSE06's band edges", "program": "VASP 6.6.1, with our DFT code for the band edges and the permittivity, and pydefect 0.10.1 for the correction"}, "notes": ["Charges from +1 to −3 were calculated, in a supercell of 48 atoms whose images lie 9.6 Å apart. There, at one mean-value k-point, away from Γ, VASP relaxed 16 defect structures with PBEsol, and then, with r²SCAN, the best at each charge that the defect held. A relaxation stops, often at its first step in the second functional, once it is predicted to gain under 4 meV more in the first or 8 meV in the second, and that gain is counted. One that runs out of steps may have up to 50 meV left. The size correction (after Kumagai and Oba) uses a static permittivity of 5.0 to 5.3 by axis.", "Only the nearest neighbours are listed, so longer bonds may be left out.", "The remaining notes are on the crystal's structure and ground state.", "The gap of a halide in r²SCAN is typically 25 to 35% too narrow, by our tests."], "caution": "Some of these results are doubtful; see the notes after them.", "values": {"stable_charges": null, "transition_levels": null}, "structure": {"cell": {"a": 7.975, "c": 8.173}, "sites": [["Cs", "3a", 0, 0, 0], ["Bi", "3b", 0, 0, 0.5], ["F", "18f", 0.0503, 0.2229, 0.6456]], "relaxed_in": "r²SCAN", "starting_structure": "a measured one from the Crystallography Open Database"}, "ground_state": {"method": "r²SCAN", "program": "our DFT code", "energy_above_hull_meV_per_atom": 0, "magnetic_order": "none"}, "notes_on_the_results": {"notes": ["The band edges are HSE06's, by our DFT code, 5.4 eV apart. Aligned by the mean electrostatic potential, HSE06's valence-band top lies 1.10 eV below r²SCAN's, and its conduction-band bottom 0.41 eV above r²SCAN's, whose gap is 3.89 eV with the supercell's settings. These values leave out spin–orbit coupling, which widens the ground state's gap by 0.02 eV. Unless it is said below, a deep level stays put while those edges move, so its depth changes by that edge's shift.", "The defect's levels aren't settled, since at a charge of −2 a run didn't finish or didn't settle.", "The study goes on without counting those runs of the defect, so none of the numbers below is settled. That leaves no calculated state at a charge of −2, though one there may be stable. It may lie far lower, so any formation energy below may be far too high, and any charge beyond those that were calculated is a guess. As the Fermi level rises through the gap, the defect's charge goes from +1 to 0, then −3. (+1/0) lies 3.51 eV above the valence-band top and 1.89 eV below the conduction-band bottom: its electron traps itself on and around one Bi (one with 6 F neighbours). That comes from the closed shell's own orbital, counted from the band edge, which avoids the self-interaction that spreads such a carrier. This level moves with that edge, so HSE06's shift is no part of its depth. In our tests an electron that spreads this far over its neighbours came out up to 1 eV deeper than in HSE06, where that charge often wasn't stable. (0/−3) isn't settled: at a charge of −1, a further hole may well be held like the one before it, but this method can't show by how much. A missing state could only deepen the donor level.", "At a charge of +1, it has 6 F at 1.85 Å, where Bi had 6 F at 2.01 Å. At a charge of −3, it has 6 F at 1.85 Å, where Bi had 6 F at 2.01 Å. At a charge of 0 the defect has the trapped electron. 27% of its orbital is on one Bi, with 72% in all on six F nearby. The Bi's 6 bonds to F, of 2.03 Å, lengthen by 0.11 Å.", "Formation energy, not settled: −0.06 eV with the Fermi level in mid-gap (−2.76 eV at the valence-band top and 0.21 eV at the conduction-band bottom), under the conditions of growth that favour the defect most, with chemical potentials, counted from the elements at 0 K, of −13.17 eV for W and −6.59 eV for Bi, in equilibrium with solid Cs₃BiF₈ from Alexandria, solid CsBi₃F₁₀ from Alexandria and solid CsWF₇ from the Materials Project. Where the energy is below zero, the defect would form until it had moved the Fermi level.", "At a charge of 0 the defect can capture a hole from the valence-band top, which frees 3.51 eV. Its luminescence isn't settled, since its levels aren't, so these numbers are only for information. The atoms then move, by 3.6 amu^½ Å in mass-weighted distance, and give 1.20 eV to phonons, so the emission peaks at 2.30 eV. Of that relaxation, 0.41 eV is the correction for the cell's size, mostly for the ions' polarisation beyond it. The motion and its forces are only those within the cell. By the forces that set off that motion, the phonons' mean energy is 52 meV, and so the Huang–Rhys factor is 23. That makes the band 0.59 eV wide at half its height in the cold, and 0.67 eV at 300 K. The two states' parabolas cross 1.1 eV up, which is the classical barrier to capture without light. Any error in HSE06's gap passes into these energies.", "Where W has a partly filled d or f shell, its levels are less sure, since r²SCAN misplaces such a shell. At a charge of −1 the extra electrons spread widely from each of the search's usual starting structures that settled in PBEsol, whose conduction band lies too low. So three distorted starting structures were relaxed again at a k-point where that band lies 0.10 eV higher. None gave a settled structure with those electrons localised in the gap. A DX centre isn't ruled out.", "These further numbers aren't settled. By r²SCAN's own states, at +1, −1 and −3, without the trapped one, (+1/−3) lies 0.61 eV below the conduction-band bottom. With a calculated band mass of 12 free-electron masses, a hydrogen-like model would bind the hole at a charge of −2 by roughly 56 eV, though it doesn't hold for so tight an orbit."], "on_the_method": {"known_error": "Twenty donors' levels were 0.15 eV from measured ones on average, but the seven deeper than 0.1 eV were 0.4 off and the worst 1.4; formation energies were 0.5 eV off for Schottky and Frenkel pairs, nearly all in halides, and a like calculation of neutral oxygen vacancies was 0.8 eV off."}}, "run_times": {"this_property": ["Our DFT code, r²SCAN single point (8 atoms, 81 k-points): 3 s on 4 vCPUs (AMD EPYC 9R45).", "Our DFT code, HSE06 single point with band energies (8 atoms, 54 k-points, bands at 1 k-point): 17 s on 16 vCPUs (Intel Xeon).", "Our DFT code, r²SCAN single point with band energies (8 atoms, 128 k-points, bands at 4 k-points): 7 s on 4 vCPUs (Intel Xeon).", "Our DFT code, r²SCAN DFPT Γ-point phonons, permittivity and Born charges with their ground state (8 atoms, 81 k-points, further k-points of its own for the field's response): 14 s on 16 vCPUs (AMD EPYC).", "pydefect, finite-size charge corrections, 26 runs: 2 to 3 s each on 4 vCPUs, summing to 57 s.", "Its runs, timed or not, include those on the perfect crystal, and any on an element, but not those behind its hull of competing phases."]}}